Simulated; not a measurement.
{"formula": "RbLiP2O6", "space_group": "Fdd2", "property": "effective masses", "method": {"name": "r²SCAN without spin–orbit coupling or phonons, as the bare bands' conductivity masses, averaged over each edge's carriers at 300 K", "program": "The DFT code and BoltzTraP2 26.3.1", "known_error": "We have no test on bands as narrow as its holes', whose masses depend strongly on the functional, and whose real carriers often hop as small polarons, while in our tests the electrons' masses of 12 semiconductors were 8% off HSE06's."}, "notes": ["A carrier's mass is the harmonic mean over directions.", "The distance to the next band is the least at one k-point, among the states within 0.1 eV of the edge.", "A density-of-states mass gives the effective density of states at 300 K, and can lie under the conductivity mass where a band isn't parabolic.", "The remaining notes are on the crystal's structure and ground state.", "The gap in r²SCAN is typically 20 to 30% too narrow, by our tests."], "values": {"electron_mass_mₑ": 0.54, "electron_masses_by_direction_mₑ": {"along c": 0.53, "along a": 0.54, "along b": 0.54}, "electron_density_of_states_mass_mₑ": 0.53, "effective_density_of_conduction_states_at_300_K_per_cm3": 9.7e+18, "conduction_bottom_at": "Γ", "distance_to_the_next_conduction_band_eV": 1.38, "hole_mass_mₑ": 25, "hole_masses_by_direction_mₑ": {"along c": 19, "along a": 28, "along b": 31}, "hole_density_of_states_mass_mₑ": 9.7, "effective_density_of_valence_states_at_300_K_per_cm3": 7.6e+20, "valence_top_at": "Γ", "distance_to_the_next_valence_band_eV": 0.0}, "structure": {"cell": {"a": 18.474, "b": 19.194, "c": 13.001}, "sites": [["Rb", "16b", 0.0034, 0.1294, 0], ["Rb", "16b", 0.12, 0.2735, 0.7664], ["Li", "16b", 0.0226, 0.0908, 0.2735], ["Li", "16b", 0.1022, 0.0116, 0.7971], ["P", "16b", 0.0143, 0.3431, 0.9883], ["P", "16b", 0.0202, 0.3868, 0.2079], ["P", "16b", 0.0808, 0.2479, 0.2477], ["P", "16b", 0.1199, 0.4732, 0.7147], ["O", "16b", 0.0164, 0.304, 0.2285], ["O", "16b", 0.025, 0.3893, 0.8983], ["O", "16b", 0.0348, 0.391, 0.0857], ["O", "16b", 0.0487, 0.1792, 0.2235], ["O", "16b", 0.0512, 0.2743, 0.9937], ["O", "16b", 0.0532, 0.0855, 0.7292], ["O", "16b", 0.057, 0.4319, 0.6778], ["O", "16b", 0.0714, 0.1682, 0.5085], ["O", "16b", 0.0844, 0.4174, 0.2594], ["O", "16b", 0.0875, 0.259, 0.3704], ["O", "16b", 0.1013, 0.0201, 0.9461], ["O", "16b", 0.1086, 0.0296, 0.2916]], "relaxed_in": "r²SCAN", "starting_structure": "a measured one from the Crystallography Open Database"}, "ground_state": {"method": "r²SCAN", "program": "dft", "energy_above_hull_meV_per_atom": 0, "magnetic_order": "none"}, "run_times": {"this_property": ["r²SCAN single point with band energies, 5 runs (80 atoms, 2×2×2 k-mesh): from 25 s (bands at 18 k-points) to 8.8 min (bands at 320 k-points) on 16 vCPUs, summing to 22 min.", "BoltzTraP2, band interpolation and Boltzmann transport (80 atoms, 20 bands, 180 irreducible k-points): 5 s on 4 vCPUs (AMD EPYC).", "Together these used 5.9 vCPU-hours."]}}